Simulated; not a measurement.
{"title": "On CoF₂(110), one Co atom takes 1 Cl in exchange for the surface's halide", "sort": "ligand exchange", "process": "A model of a step in thermal atomic layer etching. Materials and reagents are varied systematically, so this pair needn't be a known or workable etch.", "surface": "CoF₂(110). The reacting atom is one of the top Co atoms, chosen for its low coordination. It starts with 5 F as neighbours, of which no F is terminal.", "notation": "Each energy is that of its equation's right side less the left, so it's negative where energy is released. What isn't in square brackets is a gas.", "series": [{"series": "On fluorides and fluorinated surfaces, a metal atom takes 1 Cl in exchange for the surface's halide", "what_changes": "the surface", "here": "CoF₂(110)"}, {"series": "On the (110) face of a rutile difluoride, a metal atom takes 1 Cl in exchange for the surface's halide", "what_changes": "the compound", "here": "CoF₂"}, {"series": "On CoF₂(110), one Co atom takes 1 of an anionic ligand in exchange for the surface's halide", "what_changes": "the ligand", "here": "Cl"}, {"series": "On CoF₂(110), one Co atom takes one Cl after another", "what_changes": "their number", "here": 1}], "method": {"slab": "The slab was cut from the crystal, at r²SCAN+rVV10's lattice, as a stoichiometric and nonpolar one whose ending the learned potential PET-MAD chose. Both its sides were relaxed in r²SCAN+rVV10 before its lowest atoms were held. Its ions start in high spin, in an antiferromagnetic order. The searches for lower electronic states keep that order, and no Hubbard U is used. For this record DFT relaxed all but the 30 held atoms of the slab's 108 (Co₃₆F₇₂), in a periodic cell of 11.58 by 11.58 Å at 111° (1.25 nm²) that is 27.5 Å high.", "dft": "Plane-wave PAW DFT in our DFT code, with a cutoff of 570 eV (around which the plane waves fade out), the Γ point alone, Gaussian smearing of 0.02 eV and a dipole correction. Each gas is one molecule in a box, at the same cutoff. Structures were converged on r²SCAN+rVV10's own forces, to 0.03 eV/Å unless a doubt says otherwise, by our optimiser, in which a learned potential only chooses the next point. Each energy is then a single point with a search for lower electronic states, magnetic ones included. The values in HSE06-D3(BJ), rev-vdW-DF2 and RPBE are such single points on r²SCAN+rVV10's structures, and not those methods' own minima or saddles. RPBE has no dispersion term, so can put a state that dispersion binds, as it does a large adsorbed molecule, far too high.", "search": "Each changed surface was searched with the potential PET-MAD-S 1.6, learned from r²SCAN without spin, with D3(BJ) added, in 144 to 528 relaxations from random starts, short hot dynamics, ligands placed anew and hops of anions. That potential was shown Mg in place of Co, and Zn for the reacting atom. The lowest forms were then annealed and ranked again by a second learned potential, for further starts. Only forms in which every ligand is whole and bonded to the reacting atom, and no other metal atom has moved by over 1.6 Å, were counted. Those counts include a deeper search, from new starts and with more moves of anions, for the surface without its Co atom and 2 F. The vacancy was also searched without the limit on moves. Molecules' shapes and spins were searched with the learned potential OrbMol-v2. DFT relaxed the lowest one or few of each, and its own lowest is given. A lower form may exist.", "crystal": "The bulk crystal is CoF₂ in the space group P4_2/mnm, relaxed in r²SCAN+rVV10, with a 5×5×7 mesh of k-points. It starts as an antiferromagnet, and its largest moment in μB ends at 2.8 in HSE06-D3(BJ), 2.6 in RPBE, 2.6 in rev-vdW-DF2 and 2.7 in r²SCAN+rVV10."}, "known_errors": ["This sort missed our check against the temperatures at which chlorosilanes and TiCl₄ begin to etch fluoride powders, which tests only an order. Over 17 cases, the energy of an atom's whole removal from one flat face in r²SCAN+rVV10 put 28 of 38 like pairs (74%) in the measured order, where the mark was 75% and chance gives 50%. Those cases rest on seven slabs, and no other ligand or sort of surface was tested.", "A search with twice the effort and another seed led DFT to a form of one of the changed surfaces over 0.1 eV lower in 11 of 46 repeated cases (by up to 1.33 eV). Those repeats were made without any deeper search. On halides, slabs with 1.5 to 2.1 times the atoms changed 12 cases' energies by 0.076 eV on average (2.1% of their mean size), and by at most 0.22. VASP, on the same structures and where it found the same total moments, changed 26 cases' energies by 0.035 eV on average (1.3% of their mean size), and by at most 0.18. A finer k-mesh changed 24 cases' energies by 0.007 eV on average (0.2% of their mean size), and by at most 0.08.", "With two or more ligands on the atom, one search alone can miss a far lower form. ", "Molecules and crystals passed our check of the changes between like cases, against measured or tabulated enthalpies, which include the vibrations that these energies lack. r²SCAN+rVV10's mean errors, with their shares of the enthalpies' mean size, were 0.17 eV (5%) for 19 sublimations of halides, 0.10 eV (9%) for 13 gaseous dimers and adducts, 0.31 eV (33%) for 9 gas reactions that each exchange two to four F for Cl (half of it from InF₃ alone) and 0.33 eV (35%) for 4 reactions that form gaseous acetylacetonates. In the first two groups its values mostly lie above the enthalpies. On r²SCAN+rVV10's structures the four shares were 4, 8, 50 and 52% in HSE06-D3(BJ); 11, 10, 39 and 46% in rev-vdW-DF2; 43, 42, 41 and 53% in RPBE; 4, 5, 35 and 24% in ωB97M-V.", "Energies are electronic ones, extrapolated to no smearing, with no zero-point, thermal or entropy terms and no spin–orbit coupling. They hold for this slab and coverage, and the slab's size wasn't varied for this case.", "These are differences between minima. No barrier was calculated, nor any decomposition of the ligands, and each gas is the one written molecule, though some would condense or form larger ones."], "values": [{"quantity": "energy to take up the last ligand from its acid", "definition": "[the starting surface] + HCl → [the surface with 1 Cl on its Co atom and 1 F fewer] + HF", "eV": {"r²SCAN+rVV10": -0.46, "HSE06-D3(BJ)": -0.48, "rev-vdW-DF2": -0.48, "RPBE": -0.27}, "agreement": "The 3 methods with dispersion agree on the sign, and span 0.02 eV, or 4% of r²SCAN+rVV10's value. RPBE, without dispersion, has the same sign as r²SCAN+rVV10."}, {"quantity": "energy for the atom to leave with its ligands", "definition": "[the surface with 1 Cl on its Co atom and 1 F fewer] → [the surface without its Co atom and 2 F] + CoFCl", "eV": {"r²SCAN+rVV10": 4.42, "HSE06-D3(BJ)": 4.15, "rev-vdW-DF2": 3.3, "RPBE": 1.75}, "agreement": "The 3 methods with dispersion agree on the sign, and span 1.12 eV, or 25% of r²SCAN+rVV10's value. RPBE, without dispersion, has the same sign as r²SCAN+rVV10."}, {"quantity": "energy for the atom to leave as its plain halide", "definition": "[the starting surface] → [the surface without its Co atom and 2 F] + CoF₂", "eV": {"r²SCAN+rVV10": 4.46, "HSE06-D3(BJ)": 4.17, "rev-vdW-DF2": 3.26, "RPBE": 1.94}, "agreement": "The 3 methods with dispersion agree on the sign, and span 1.20 eV, or 27% of r²SCAN+rVV10's value. RPBE, without dispersion, has the same sign as r²SCAN+rVV10."}, {"quantity": "energy of the whole removal from this site", "definition": "[the starting surface] + HCl → [the surface without its Co atom and 2 F] + CoFCl + HF", "eV": {"r²SCAN+rVV10": 3.97, "HSE06-D3(BJ)": 3.67, "rev-vdW-DF2": 2.81, "RPBE": 1.49}, "agreement": "The 3 methods with dispersion agree on the sign, and span 1.16 eV, or 29% of r²SCAN+rVV10's value. RPBE, without dispersion, has the same sign as r²SCAN+rVV10."}, {"quantity": "energy of the vacancy's healing", "definition": "[the surface without its Co atom and 2 F] → [the surface without its Co atom and 2 F, with its other metal atoms free to change sites]", "eV": {"HSE06-D3(BJ)": -0.55, "rev-vdW-DF2": -0.46, "RPBE": -0.29}}, {"quantity": "energy of the whole removal from the bulk crystal", "definition": "[one Co atom's share of the bulk crystal] + HCl → CoFCl + HF", "eV": {"r²SCAN+rVV10": 2.72, "HSE06-D3(BJ)": 2.53, "rev-vdW-DF2": 1.94, "RPBE": 1.04}, "agreement": "The 3 methods with dispersion agree on the sign, and span 0.78 eV, or 29% of r²SCAN+rVV10's value. RPBE, without dispersion, has the same sign as r²SCAN+rVV10."}, {"quantity": "energy to take up the last ligand from another reagent", "definition": "[the starting surface] + SiCl₄ → [the surface with 1 Cl on its Co atom and 1 F fewer] + SiFCl₃", "eV": {"r²SCAN+rVV10": -1.0, "HSE06-D3(BJ)": -0.91, "rev-vdW-DF2": -0.96, "RPBE": -0.73}, "agreement": "The 3 methods with dispersion agree on the sign, and span 0.09 eV, or 9% of r²SCAN+rVV10's value. RPBE, without dispersion, has the same sign as r²SCAN+rVV10."}, {"quantity": "energy of the whole removal from this site by that reagent", "definition": "[the starting surface] + SiCl₄ → [the surface without its Co atom and 2 F] + CoFCl + SiFCl₃", "eV": {"r²SCAN+rVV10": 3.42, "HSE06-D3(BJ)": 3.24, "rev-vdW-DF2": 2.33, "RPBE": 1.02}, "agreement": "The 3 methods with dispersion agree on the sign, and span 1.09 eV, or 32% of r²SCAN+rVV10's value. RPBE, without dispersion, has the same sign as r²SCAN+rVV10."}], "notes": ["In RPBE and rev-vdW-DF2 a slab has next to no gap where r²SCAN+rVV10 gives it one, so those values are less sure.", "The energies of leaving and removal are to the vacancy at the atom's own site. Adding the energy of healing gives them once its neighbours have moved.", "HSE06-D3(BJ)'s values are less sure, since the program warned of the starting surface, the surface with 1 Cl on its Co atom and 1 F fewer, the surface without its Co atom and 2 F and the surface without its Co atom and 2 F, with its other metal atoms free to change sites (dispersion reference change).", "D3's coefficients for Co switch near these structures, by a step of about 0.05 eV for each such atom, so HSE06-D3(BJ)'s values, and any that build on them, are less sure.", "rev-vdW-DF2's values are less sure, since the program warned of the surface without its Co atom and 2 F, with its other metal atoms free to change sites (unconfirmed state).", "RPBE's values are less sure, since the program warned of CoF₂ (changed orbitals)."], "states": {"about": "All of these are r²SCAN+rVV10's, unless a key names another method. An atom's number is its place in the cell, and a bonded neighbour is any atom within about 1.3 times the sum of the covalent radii. Atoms' moments are Hirshfeld's. A slab's gap and edges are those of the whole thin slab at its k-points, surface states and underside included, so they aren't the material's own. Where a molecule has no bound empty level, its LUMO is a state of its box. The dipole is the whole cell's, and is positive where its positive end is on top. Numbers differ from state to state. Positions are those of the reacting atom, its ligands and their bonded neighbours, or of the atoms around a vacancy, with the vacuum along +z.", "each": [{"state": "the starting surface", "formula": "Co₃₆F₇₂", "bonded_neighbours_Å": {"Co30": "F54 1.97, F92 2.01, F64 2.01, F82 2.02, F85 2.02"}, "bonds_that_tie_it_to_the_surface_Å": {"Co30": [1.97, 2.01, 2.01, 2.02, 2.02]}, "bader_charges_e": {"Co30": 1.52}, "moments_muB": {"cell": 0.0, "Co30": 2.74, "sizes on the other Co": "2.70 to 2.74"}, "gap_eV": {"r²SCAN+rVV10": 1.0, "HSE06-D3(BJ)": 4.01}, "band_edges_from_the_vacuum_eV": {"r²SCAN+rVV10": {"highest_filled": -5.92, "lowest_empty": -4.93}, "HSE06-D3(BJ)": {"highest_filled": -7.47, "lowest_empty": -3.46}}, "dipole_e_Å": 0.0, "positions_Å": "Co30 8.13 6.21 13.73; F54 8.09 6.16 11.76; F64 7.51 8.12 13.62; F82 8.76 4.32 14.08; F85 6.14 6.12 14.08; F92 10.13 6.32 13.62"}, {"state": "the surface with 1 Cl on its Co atom and 1 F fewer", "formula": "Co₃₆ClF₇₁", "other_starts_relaxed_by_dft_lie_higher_by_eV": [0.07, 0.21], "bonded_neighbours_Å": {"Co30": "F54 2.01, F82 2.08, F85 2.08, F64 2.09, F92 2.09, Cl108 2.52"}, "bonds_that_tie_it_to_the_surface_Å": {"Co30": [2.01, 2.08, 2.08, 2.09, 2.09]}, "ligands'_bonds_to_metal_atoms_Å": ["Cl: Cl108–Co27 2.43, Cl108–Co29 2.43, Cl108–Co30 2.52"], "rise_from_its_starting_place_Å": 0.07, "bader_charges_e": {"Co30": 1.48, "Cl108": -0.63}, "moments_muB": {"cell": 0.0, "Co30": 2.72, "sizes on the other Co": "2.69 to 2.74"}, "gap_eV": {"r²SCAN+rVV10": 0.97, "HSE06-D3(BJ)": 3.98}, "band_edges_from_the_vacuum_eV": {"r²SCAN+rVV10": {"highest_filled": -5.86, "lowest_empty": -4.89}, "HSE06-D3(BJ)": {"highest_filled": -7.41, "lowest_empty": -3.43}}, "dipole_e_Å": 0.04, "positions_Å": "Co27 11.31 7.91 13.81; Co29 8.58 9.79 13.81; Co30 8.26 6.40 13.79; F54 8.09 6.15 11.80; F64 7.39 8.24 13.31; F82 8.78 4.41 14.10; F85 6.22 6.17 14.10; F92 10.29 6.24 13.31; Cl108 9.40 8.06 15.30"}, {"state": "HCl", "formula": "HCl", "bonded_neighbours_Å": {"H1": "Cl2 1.28"}, "bader_charges_e": {"H1": 0.29, "Cl2": -0.29}}, {"state": "HF", "formula": "HF", "bonded_neighbours_Å": {"H1": "F2 0.92"}, "bader_charges_e": {"H1": 0.72, "F2": -0.72}}, {"state": "the surface without its Co atom and 2 F", "formula": "Co₃₅F₇₀", "other_starts_relaxed_by_dft_lie_higher_by_eV": [0.1, 0.16], "bonded_neighbours_Å": {"F53": "Co18 1.96, Co8 1.96", "F81": "Co35 1.87, Co21 1.99", "F84": "Co30 1.87, Co23 1.99", "Co35": "F81 1.87, F78 1.99, F97 2.00, F88 2.08, F99 2.11", "F63": "Co29 1.94, Co30 2.00", "Co27": "F98 1.92, F97 1.94, F89 2.04, F91 2.06, F90 2.09", "Co29": "F98 1.92, F63 1.94, F93 2.04, F91 2.05, F92 2.09", "Co21": "F95 1.95, F81 1.99, F94 2.00, F83 2.12, F80 2.15"}, "moments_muB": {"cell": -3.0, "sizes on the other Co": "2.69 to 2.74"}, "gap_eV": {"r²SCAN+rVV10": 0.82, "HSE06-D3(BJ)": 3.79}, "dipole_e_Å": 0.14, "positions_Å": "Co21 7.61 2.67 13.91; Co27 11.14 7.88 13.63; Co29 8.61 9.62 13.63; Co35 10.79 4.32 13.81; F53 8.21 6.33 11.79; F63 6.88 9.22 14.44; F81 8.95 4.13 14.11; F84 5.89 6.23 14.11"}, {"state": "CoFCl", "formula": "CoClF", "bonded_neighbours_Å": {"Co1": "F2 1.73, Cl3 2.05"}, "bader_charges_e": {"Co1": 1.18, "F2": -0.66, "Cl3": -0.52}, "moments_muB": {"molecule": 3.0, "Co1": 2.62, "Cl3": 0.21, "F2": 0.17}, "homo_lumo_gap_eV": {"r²SCAN+rVV10": 1.57, "HSE06-D3(BJ)": 4.11}, "positions_Å": "Co1 8.05 8.01 7.84; F2 8.53 8.09 6.18; Cl3 7.45 7.91 9.80"}, {"state": "CoF₂", "formula": "CoF₂", "other_starts_relaxed_by_dft_lie_higher_by_eV": [0.0], "bonded_neighbours_Å": {"Co1": "F3 1.71, F2 1.71"}, "bader_charges_e": {"Co1": 1.3, "F3": -0.65}, "moments_muB": {"molecule": 3.0, "Co1": 2.65, "F2": 0.17, "F3": 0.17}}, {"state": "the surface without its Co atom and 2 F, with its other metal atoms free to change sites", "formula": "Co₃₅F₇₀", "other_starts_relaxed_by_dft_lie_higher_by_eV": [0.59], "bonded_neighbours_Å": {"Co23": "F84 1.95, F53 1.97, F91 2.04, F63 2.04, F81 2.07", "F53": "Co23 1.97, Co18 2.04, Co8 2.05", "F84": "Co30 1.95, Co23 1.95", "F81": "Co35 2.04, Co21 2.05, Co23 2.07", "F91": "Co35 2.00, Co23 2.04, Co27 2.10", "F63": "Co29 2.02, Co30 2.04, Co23 2.04", "Co21": "F83 1.90, F96 1.95, F82 2.04, F80 2.04, F81 2.05", "Co25": "F86 1.90, F97 1.94, F88 2.03, F89 2.04, F87 2.05"}, "moments_muB": {"cell": -3.0, "sizes on the other Co": "2.69 to 2.75"}, "gap_eV": {"r²SCAN+rVV10": 0.87, "HSE06-D3(BJ)": 3.88}, "dipole_e_Å": 0.31}, {"state": "SiCl₄", "formula": "SiCl₄", "bonded_neighbours_Å": {"Si1": "Cl3 2.02, Cl2 2.02, Cl5 2.02, Cl4 2.02"}, "bader_charges_e": {"Si1": 3.03, "Cl5": -0.76}}, {"state": "SiFCl₃", "formula": "SiCl₃F", "bonded_neighbours_Å": {"Si1": "F2 1.57, Cl3 2.01, Cl4 2.01, Cl5 2.01"}, "bader_charges_e": {"Si1": 3.14, "F2": -0.86, "Cl5": -0.76}}]}, "run_times": ["r²SCAN+rVV10 relaxation in our DFT code, with the learned potential PET-MAD choosing the steps, 9 runs (105 to 108 atoms): 1,348 to 5,034 s each on 16 vCPUs (AMD EPYC, Intel Xeon).", "r²SCAN+rVV10 single point in our DFT code, with a search for lower electronic states, 9 runs (105 to 108 atoms): 1,163 to 3,924 s each on 16 vCPUs (AMD EPYC, AMD EPYC 9755, Intel Xeon, Intel Xeon 6975P-C).", "search for low forms with the learned potential PET-MAD and D3(BJ), 6 runs (105 to 108 atoms): 947 to 4,409 s each on 16 vCPUs (AMD EPYC, Intel Xeon).", "rev-vdW-DF2 single point in our DFT code, with a search for lower electronic states, 4 runs (105 to 108 atoms): 337 to 1,147 s each on 16 vCPUs (AMD EPYC, Intel Xeon).", "RPBE single point in our DFT code, with a search for lower electronic states, 4 runs (105 to 108 atoms): 675 to 1,770 s each on 16 vCPUs (Intel Xeon).", "HSE06-D3(BJ) single point in our DFT code, with a search for lower electronic states, 2 runs (105 to 108 atoms): 4,300 to 6,522 s each on 16 vCPUs (Intel Xeon).", "anneals by molecular dynamics, and relaxations with a learned potential, and not DFT, 3 runs (105 to 108 atoms): 76 to 117 s each on one shared H100.", "HSE06-D3(BJ) single point in our DFT code, with a search for lower electronic states, 2 runs (105 to 108 atoms): 76 to 85 s each on one H100.", "search for a molecule's low forms with the learned potential OrbMol-v2, 6 runs (2 to 5 atoms): 9 to 26 s each on 8 vCPUs (AMD EPYC).", "r²SCAN+rVV10 relaxation of a molecule in our DFT code, with the learned potential OrbMol-v2 choosing the steps, 7 runs (2 to 5 atoms): 12 to 264 s each on 16 vCPUs (AMD EPYC).", "r²SCAN+rVV10 single point of a molecule in our DFT code, with a search for lower electronic states, 7 runs (2 to 5 atoms): 31 to 289 s each on 8 vCPUs (AMD EPYC, Intel Xeon).", "rev-vdW-DF2 single point of a molecule in our DFT code, with a search for lower electronic states, 6 runs (2 to 5 atoms): 18 to 309 s each on 8 vCPUs (AMD EPYC, Intel Xeon).", "RPBE single point of a molecule in our DFT code, with a search for lower electronic states, 6 runs (2 to 5 atoms): 9 to 92 s each on 8 vCPUs (AMD EPYC, Intel Xeon).", "HSE06-D3(BJ) single point of a molecule in our DFT code, with a search for lower electronic states, 4 runs (2 to 5 atoms): 17 to 28 s each on 8 vCPUs (AMD EPYC).", "ωB97M-V single point of a molecule in our DFT code, with a search for lower electronic states, 4 runs (2 to 5 atoms): 60 to 99 s each on 8 vCPUs (AMD EPYC).", "HSE06-D3(BJ) single point of a molecule in our DFT code, with a search for lower electronic states (3 atoms): 21 s on one H100.", "ωB97M-V single point of a molecule in our DFT code, with a search for lower electronic states (3 atoms): 19 s on one H100.", "HSE06-D3(BJ) single point of a molecule in our DFT code, with a search for lower electronic states (3 atoms): 25 s on one H200.", "ωB97M-V single point of a molecule in our DFT code, with a search for lower electronic states (3 atoms): 19 s on one H200.", "r²SCAN+rVV10 single point of the bulk crystal in our DFT code, with a search for lower electronic states (6 atoms): 12 s on 16 vCPUs (AMD EPYC).", "rev-vdW-DF2 single point of the bulk crystal in our DFT code, with a search for lower electronic states (6 atoms): 8 s on 16 vCPUs (AMD EPYC).", "RPBE single point of the bulk crystal in our DFT code, with a search for lower electronic states (6 atoms): 7 s on 16 vCPUs (AMD EPYC).", "HSE06-D3(BJ) single point of the bulk crystal in our DFT code, with a search for lower electronic states (6 atoms): 18 s on one H200."]}